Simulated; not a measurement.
{"formula": "Cs4Cu2BiAs", "space_group": "Amm2", "property": "spin–orbit splittings at the band edges", "method": {"name": "r²SCAN with spin–orbit coupling", "program": "dft", "known_error": "In our tests on 11 semiconductors with no atom heavier than tellurium, r²SCAN's split-off energies were typically 5% under the measured ones (in Carrier and Wei, arXiv:cond-mat/0403409), while its gaps are usually too narrow, and its spin splittings have had only one test against measurement (Sakano et al., arXiv:1205.3005)."}, "notes": ["The bands, and so the gap, were made self-consistent with spin–orbit coupling, with no atom moved.", "Coordinates of k are in the reciprocal axes of the conventional cell.", "The remaining notes are on the crystal's structure and ground state.", "The gap in r²SCAN+rVV10 is typically 20 to 30% too narrow, by our tests."], "structure": {"cell": {"a": 6.628, "b": 11.518, "c": 7.738}, "sites": [["Cs", "4d", 0, 0.1598, 0], ["Cs", "4e", 0.5, 0.1717, 0.3331], ["Cu", "4c", 0.2976, 0, 0.6929], ["Bi", "2a", 0, 0, 0.4736], ["As", "2b", 0.5, 0, 0.9336]], "relaxed_in": "r²SCAN+rVV10", "starting_structure": "a calculated one from the Open Quantum Materials Database"}, "values": {"r²SCAN_gap_without_the_coupling_eV": 1.26, "r²SCAN_gap_with_the_coupling_eV": 1.16, "valence_top_at": "near k = (0.46, 0, 0.5)", "conduction_bottom_at": "zone-boundary point k = (0, 0.5, 0.5)", "valence_spin_splitting_meV": 15, "conduction_spin_splitting_meV": 0, "conduction_spin_splitting_coefficient_α_eV_Å": 0.1}, "ground_state": {"method": "r²SCAN+rVV10", "program": "dft", "energy_above_hull_meV_per_atom": 39, "magnetic_order": "none"}, "notes_on_the_results": {"notes": ["Without the coupling, neither edge is a threefold level that lies clear of the other bands, so no split-off energy is given.", "Spins at the valence edge: the band's two branches lie 15 meV apart, with their spins along [0 1 0]. The edge is a valley away from the k-points at which time reversal makes them meet, so it has no linear coefficient. Of such points the band comes nearest to the edge at the zone-boundary point k = (0.5, 0.5, 0.5), 33 meV lower, near which its branches part by 2αk, with α of 0.32 eV Å roughly along [0 0 1], 0.18 along [1 0 0], and next to nothing at right angles to both.", "Spins at the conduction edge: the band's two branches lie within 1 meV of each other. Near the zone-boundary point k = (0, 0.5, 0.5) they part by 2αk, with a linear coefficient α of 0.10 eV Å along [1 0 0], under 0.05 roughly along [0 3 1], and next to nothing at right angles to both. The spins mix Rashba's pattern with Dresselhaus's. Their component along any one axis makes up at most 89% of their squared length, with each direction of k weighted by its splitting squared. Rashba's pattern makes up 48% of the spins' squared length, with the same weights."]}, "run_times": {"this_property": ["r²SCAN single point, 2 runs (8 atoms): 12 s (36 k-points) and 22 s (144 k-points) on 4 vCPUs (Intel Xeon).", "r²SCAN single point with band energies, 2 runs (8 atoms, 36 k-points): 25 s (bands at 35 k-points) and 44 s (bands at 55 k-points) on 4 vCPUs (Intel Xeon).", "r²SCAN+SOC single point with band energies (8 atoms, 36 k-points, with a search for the band edges over many further k-points): 54 s on 16 vCPUs (Intel Xeon).", "Together these used 21 vCPU-minutes."]}}